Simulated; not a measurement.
{"formula": "Hf4NbN5", "space_group": "I4/m", "property": "Bader charges", "method": {"name": "r²SCAN, with Bader's analysis of the density", "program": "our DFT code", "known_error": "In our tests on over 100 crystals, our DFT code's and VASP's mean charges of an element differed by 0.01 e in the median, and by about 0.3 e at most, in perchlorates, where our DFT code's match a calculation with all the electrons."}, "notes": ["A Bader charge is not an oxidation state: in a salt it's usually smaller, and in an alloy it also counts how the atoms share the space.", "Our own script averages the atoms' charges, and gives any maximum of the density on a bond between two like atoms of a non-metal or metalloid to those atoms.", "Electrons between the atoms, as in an electride, count as an atom's unless the density has a maximum there.", "The values leave out spin–orbit coupling."], "values": {"mean_charges_e": {"Hf": 2.1, "Nb": 1.48, "N": -1.97}, "mean_basin_volumes_Å3": {"Hf": 10.8, "Nb": 12.8, "N": 11.7}}, "structure": {"cell": {"a": 7.131, "c": 4.502}, "sites": [["Hf", "8h", 0.2002, 0.3919, 0], ["Nb", "2a", 0, 0, 0], ["N", "2b", 0, 0, 0.5], ["N", "8h", 0.1015, 0.6907, 0]], "relaxed_in": "r²SCAN", "starting_structure": "a calculated one from the Alexandria database"}, "ground_state": {"method": "r²SCAN", "program": "our DFT code", "energy_above_hull_meV_per_atom": 47, "magnetic_order": "none"}, "run_times": {"this_property": ["Our DFT code, r²SCAN single point with Bader charges (10 atoms, 768 k-points): 31 s on 4 vCPUs (AMD EPYC)."]}}